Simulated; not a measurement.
{"formula": "V2O4(SO4)", "space_group": "Pnma", "property": "orbital make-up of the electronic states", "method": {"name": "r²SCAN+rVV10, with Löwdin's projections of the states", "program": "our DFT code", "known_error": "In our tests on 61 crystals, our DFT code and VASP agreed within 0.05 eV on a centre and 1 point on a share nine times in ten, but another choice of orbitals often changes a share by 10 to 60% of itself, and typically moves a centre by 0.1 eV, or by 0.3 for an early metal's d and 0.7 for a metal's p."}, "notes": ["Our DFT code projects the states on free atoms' orbitals, made orthogonal by Löwdin's method, and our own script averages over energy, so counts and shares are approximate.", "A shell's centre is the mean energy of the middle 80% of its filled states, over all its element's atoms, and its marks are the means around their 10% and 90% points. Its count includes its share of the bonds, so a formally empty shell has one too.", "What a shell has below the lowest energy that is counted, as in the 2s bands of N, O and F, is left out, so its count can be short.", "Energies are from the valence-band top, and states are counted down to −12 eV. A shell may have gaps between its marks, so its centre is a mean and needn't be a level. Weight in a distant band can pull a mark far out, and the centre too.", "The shares of the highest filled and the lowest empty state are means over any states that are degenerate with them. Those within 0.3 eV can differ, since a flatter band nearby can outweigh that state.", "The rest of the states lies in shells that aren't named, such as most elements' outer s, or in no orbital, as between the atoms. Most metals' empty p shells aren't projected on, so their neighbours' counts and shares take in part of that weight.", "The remaining notes are on the crystal's structure and ground state.", "The gap in r²SCAN+rVV10 is typically 20 to 30% too narrow, by our tests."], "caution": "The crystal's structure or ground state is in some doubt; see the notes after the results.", "values": {"filled_shells": {"V 3d": {"electrons_per_atom": 2.9, "centre_eV": -4.01, "lower_mark_eV": -5.8, "upper_mark_eV": -1.9}, "S 3p": {"electrons_per_atom": 1.3, "centre_eV": -5.94, "lower_mark_eV": -8.1, "upper_mark_eV": -2.4}, "O 2p": {"electrons_per_atom": 4.7, "centre_eV": -2.96, "lower_mark_eV": -5.9, "upper_mark_eV": -0.6}}, "shares_within_0.3_eV_of_the_valence_band_top_percent": {"O 2p": 96, "V 3d": 1, "S 3p": 1, "the rest": 2}, "shares_within_0.3_eV_of_the_conduction_band_bottom_percent": {"V 3d": 82, "O 2p": 15, "the rest": 2}, "shares_of_the_highest_filled_state_percent": {"O 2p": 97, "V 3d": 1, "S 3p": 1, "the rest": 2}, "shares_of_the_lowest_empty_state_percent": {"V 3d": 89, "O 2p": 9, "the rest": 2}}, "structure": {"cell": {"a": 5.312, "b": 12.616, "c": 8.699}, "sites": [["V", "8d", 0.1661, 0.0442, 0.1196], ["S", "4c", 0.454, 0.25, 0.003], ["O", "4c", 0.0921, 0.25, 0.3549], ["O", "4c", 0.5824, 0.25, 0.8599], ["O", "8d", 0.0687, 0.5358, 0.7322], ["O", "8d", 0.2371, 0.6564, 0.5023], ["O", "8d", 0.1753, 0.5634, 0.0186]], "relaxed_in": "r²SCAN+rVV10", "starting_structure": "a calculated one from the Alexandria database"}, "ground_state": {"method": "r²SCAN+rVV10", "program": "our DFT code", "energy_above_hull_meV_per_atom": 84, "magnetic_order": "none"}, "notes_on_the_results": {"notes": ["The remaining notes are on the crystal's structure and ground state.", "The crystal's relaxation moved far from the starting structure.", "The crystal's strongest bonds, judged by their lengths, formed chains before its relaxation, and now form a three-dimensional network."]}, "run_times": {"this_property": ["Our DFT code, r²SCAN+rVV10 single point with density of states (44 atoms, 45 k-points, 385-point k-mesh for the density of states): 50 s on 16 vCPUs (AMD EPYC)."]}}